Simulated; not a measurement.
{"material": "AlN with La on 33.3% of the cation sites, as a (0001) film at +3% biaxial strain", "series": ["AlN with 16 X on cation sites, in a cell of 48 formula units, as a film at +3% strain: the element X changes", "AlN with n La on cation sites, in a cell of 48 formula units, as a film at +3% strain: the number n changes", "AlN with 16 La on cation sites, in a cell of 48 formula units, as a film: the strain changes"], "method": "Plane-wave PAW DFT in our DFT code, with static nuclei, in a neutral periodic cell of 48 formula units, Al32La16N48. Structures were searched with the learned potential PET-MAD, which also proposed the steps, and relaxed on r²SCAN+rVV10's forces at the k-point (¼, ¼, ¼). Values in r²SCAN, PBEsol and LDA are each relaxed again in that functional, on its own lattice, and HSE06's are single points on the r²SCAN+rVV10 structures. Energies, gaps and charges are taken on four k-points that include Γ, after a search for lower electronic states, which also tries spin in the main method, and in the others if the gap is narrow. A gap is between the last filled and the first empty level there, a defect's included. The smooth cutoff is centred at 570 eV, or 510 eV in HSE06. The film is a bulk cell with no surfaces, whose plane is held at this strain from the same composition's stress-free wurtzite phase (positive is tensile). Its height is free. The cations are in one fixed quasi-random arrangement. Coordinations are Hoppe's effective ones, with their weighted bond lengths. The layered structure is the wurtzite's own cell, relaxed with each column's mean buckling held at zero, so it needn't be a minimum. Two cells' levels are lined up by the mean electrostatic potential at their N atoms. There is no vibrational, surface or interface energy.", "known_errors": ["The checks against measurements give mean differences, for r²SCAN+rVV10 unless another method is named. Our marks were set beforehand. A value's is in brackets, and changes between compositions or stresses have to be within 50% of their size, with 80% going the right way.", "The lattice constant a, against AlScN and GaScN films: 0.8% off on 13 values (mark 1%); the changes are 31% off; 9 of 9 go the right way. This met our marks.", "The ratio c/a, against AlScN, AlBN, GaScN and ZnMgO films: 0.9% off on 20 values (mark 1.5%); the changes are 33% off; 12 of 12 go the right way. This met our marks.", "The HSE06 gap, against AlScN, AlBN, AlYN and ZnMgO films: 12% off on 13 values (mark 10%); the changes are 39% off; 7 of 8 go the right way. This missed our marks.", "The dopant's share past which rock salt is lower than wurtzite, against where it first appears in films: 33% off on 4 values (mark 25%). This missed our marks. It's 49% against 35 to 40% in AlScN, 37% against 58% in ZnMgO, and 19% against 30% in AlCrN.", "Other dopants weren't checked, nor the effects of vacancies or strain.", "VASP's r²SCAN+rVV10 differs by 1% on 7 energies (of 339 meV per formula unit on average).", "In undoped crystals, on 33 energies (of 350 meV per formula unit on average), the differences from the RPA are 3% for r²SCAN+rVV10, 5% for r²SCAN, 9% for PBEsol, 6% for LDA and 4% for HSE06.", "A doped cell's stress-free phases are searched twice, the second time harder. So a lower form may remain.", "Another quasi-random arrangement of the dopants changed 36 energies between phases by 5% on average, and 27 meV per formula unit at most."], "changes": {"from": "AlN with La on 33.3% of the cation sites, as a (0001) film at 0% biaxial strain", "the wurtzite phase's gap, in eV": {"r²SCAN+rVV10": -0.07, "r²SCAN": -0.03, "PBEsol": -0.06, "LDA": -0.07, "HSE06": -0.07, "methods_agree_on_the_sign": "too close to tell"}, "the wurtzite phase's last filled and first empty levels, in eV": {"HSE06": [-0.01, -0.09]}}, "phases": {"wurtzite": {"search": "PET-MAD relaxed 17 starts, of which 16 kept this phase, and r²SCAN+rVV10 refined 2.", "r²SCAN+rVV10": {"a_A": 3.479, "c_A": 5.265, "c_over_a": 1.514, "mean_u": 0.3939, "least_and_most_buckling_of_a_column_A": [0.15, 0.8], "volume_per_cation_site_A3": 27.59, "by_element": {"Al": {"coordination": 3.8, "bond_A": 1.945, "bader_charge_e": 2.46}, "La": {"coordination": 4.1, "bond_A": 2.398, "bader_charge_e": 1.81}, "N": {"coordination": 3.0, "bond_A": 1.973, "bader_charge_e": -2.25}}, "mean_stress_in_the_plane_GPa": 6.0}, "r²SCAN": {"a_A": 3.488, "c_A": 5.268}, "PBEsol": {"a_A": 3.478, "c_A": 5.246}, "LDA": {"a_A": 3.448, "c_A": 5.207}, "gap_eV": {"r²SCAN+rVV10": 2.07, "r²SCAN": 2.14, "PBEsol": 1.66, "LDA": 1.68, "HSE06": 2.83}}, "layered hexagonal (held flat)": {"not_found": "In r²SCAN+rVV10 it distorted past our own limit of 0.40 Å rms. It ended 0.42 Å rms from that lattice's sites. That end lies at +267.5 meV per formula unit from the wurtzite phase."}}, "r²SCAN+rVV10_structure_of_the_wurtzite_phase": {"cell_A": [[10.436, 0.0, 0.0], [0.0, 12.051, 0.0], [0.0, 0.0, 10.53]], "fractional_positions": {"Al": "0.9969 0.0238 0.9944; 0.1641 0.2405 0.9947; 0.9931 0.1527 0.2415; 0.9927 0.0197 0.5036; 0.1283 0.2626 0.5001; 0.9866 0.1745 0.7490; 0.1534 0.4112 0.7522; 0.9892 0.6829 0.2781; 0.1480 0.9348 0.2679; 0.9811 0.4993 0.5238; 0.9819 0.6752 0.7480; 0.1505 0.9231 0.7591; 0.3147 0.1681 0.2726; 0.5163 0.4041 0.2668; 0.5407 0.2490 0.4646; 0.3413 0.4912 0.0093; 0.5043 0.7376 0.9951; 0.5326 0.9178 0.2660; 0.5296 0.7497 0.5095; 0.5187 0.8987 0.7409; 0.8230 0.2441 0.9771; 0.6865 0.1483 0.2684; 0.6897 0.9923 0.5021; 0.8363 0.2470 0.5116; 0.6748 0.1571 0.7247; 0.8274 0.4117 0.7357; 0.6483 0.4919 0.9890; 0.8472 0.9236 0.2714; 0.6863 0.5046 0.5150; 0.8292 0.7501 0.5163; 0.6765 0.6660 0.7451; 0.8462 0.9287 0.7372", "La": "0.1537 0.4061 0.2323; 0.9797 0.4908 0.9750; 0.1330 0.7615 0.0084; 0.1533 0.7698 0.5029; 0.3408 0.9897 0.0032; 0.5065 0.2595 0.0312; 0.3540 0.0091 0.4861; 0.3181 0.1636 0.7215; 0.5166 0.3980 0.7350; 0.3461 0.6783 0.2401; 0.3279 0.4804 0.4871; 0.3414 0.6751 0.7535; 0.6714 0.0066 0.9911; 0.8336 0.3995 0.2600; 0.8058 0.7698 0.9928; 0.6822 0.6601 0.2494", "N": "0.9956 0.0021 0.1886; 0.1579 0.2120 0.1769; 0.9835 0.1752 0.4318; 0.1130 0.4151 0.4519; 0.0018 0.0166 0.6861; 0.1214 0.2652 0.6843; 0.9945 0.1804 0.9338; 0.1877 0.4003 0.9534; 0.9822 0.5452 0.1955; 0.1443 0.7743 0.2500; 0.9675 0.6543 0.4616; 0.1407 0.9568 0.4406; 0.9924 0.5014 0.7132; 0.1312 0.7661 0.7327; 0.9698 0.6698 0.9214; 0.1404 0.9476 0.9355; 0.3414 0.0046 0.2434; 0.5108 0.2343 0.2672; 0.2940 0.2114 0.4437; 0.5501 0.4117 0.4454; 0.3333 0.9535 0.7138; 0.5249 0.2150 0.6424; 0.3212 0.1759 0.9417; 0.4896 0.4315 0.9463; 0.3622 0.4686 0.2023; 0.5223 0.7865 0.1680; 0.3673 0.6831 0.4707; 0.5491 0.8993 0.4427; 0.3049 0.4812 0.7019; 0.5401 0.7529 0.6840; 0.3421 0.6531 0.9915; 0.5175 0.8759 0.9150; 0.6836 0.9976 0.2250; 0.8267 0.2135 0.1656; 0.6968 0.1576 0.4459; 0.8318 0.4117 0.4868; 0.6781 0.9957 0.6885; 0.8301 0.2456 0.6900; 0.6710 0.1799 0.9034; 0.7876 0.3970 0.9224; 0.6482 0.4685 0.1694; 0.8581 0.7761 0.2185; 0.6800 0.6625 0.4676; 0.8485 0.9192 0.4579; 0.6937 0.5155 0.6906; 0.8314 0.7600 0.7004; 0.6396 0.6436 0.9305; 0.8625 0.9461 0.9150"}}, "run_times": ["one phase's search with PET-MAD, and its r²SCAN+rVV10 relaxations in our DFT code (96 atoms): 301 s on 4 vCPUs (AMD EPYC).", "one phase's search with PET-MAD, and its r²SCAN+rVV10 relaxations in our DFT code (96 atoms): 223 s on 8 vCPUs (AMD EPYC).", "one phase's r²SCAN+rVV10 relaxations in our DFT code as a clamped film, with starts and steps from PET-MAD (96 atoms): 221 s on 8 vCPUs (AMD EPYC).", "one route's r²SCAN+rVV10 relaxations and elastic bands in our DFT code, with starts and steps from PET-MAD (96 atoms): 889 s on 8 vCPUs (Intel Xeon).", "r²SCAN+rVV10 single points in our DFT code, with a search for lower electronic states and Bader charges (96 atoms): 215 s on 8 vCPUs (AMD EPYC).", "the phases, bands and saddle relaxed again in r²SCAN, in our DFT code, with steps from PET-MAD (96 atoms): 365 s on 8 vCPUs (Intel Xeon).", "r²SCAN single points in our DFT code, with a search for lower electronic states (96 atoms): 41 s on 8 vCPUs (Intel Xeon).", "the phases, bands and saddle relaxed again in PBEsol, in our DFT code, with steps from PET-MAD (96 atoms): 193 s on 8 vCPUs (Intel Xeon).", "PBEsol single points in our DFT code, with a search for lower electronic states (96 atoms): 33 s on 8 vCPUs (Intel Xeon).", "the phases, bands and saddle relaxed again in LDA, in our DFT code, with steps from PET-MAD (96 atoms): 93 s on 8 vCPUs (AMD EPYC).", "LDA single points in our DFT code, with a search for lower electronic states (96 atoms): 27 s on 8 vCPUs (Intel Xeon).", "HSE06 single points in our DFT code, with a search for lower electronic states (96 atoms): 234 s on 16 vCPUs (Intel Xeon)."]}